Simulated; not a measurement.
{"property": "cleavage", "host": "CuPd", "host_structure": "B2", "plane": "(1 0 0)", "series": ["The cleavage of B2 CuPd", "The cleavage of B2 crystals on (1 0 0)"], "definition": "The work of separation is the energy to part the crystal at a cut, per unit area, and so is the sum of the two new faces' energies. The rigid one moves the two sides apart with no atom relaxed, and the traction is its slope with the opening. The cut is the one with the lowest relaxed work that was found in the plane's own cell, and the lowest work also counts any wider cell that was searched. Griffith's toughness is the stress intensity at which a sharp mode-I crack on this plane releases the lowest work, by anisotropic elasticity in plane strain. It is given as a range over the directions of the crack's front. It leaves out lattice trapping and plastic flow, so a ductile metal's real toughness is far higher. The z axis is the plane's normal, so a slab's upper face is (1 0 0).", "method": "r²SCAN in VASP 6.6.1 (a patched build), on 12 atoms that are 17.9 Å thick, in a cell of 2.98 × 2.98 Å, with about 12.5 Å of vacuum once they're apart. The learned potential PET-MAD ranked 2 cuts of the plane's own cell, and searched the lowest for other forms, in 116 relaxations from shakes and bursts of heat. It searched 2 doubled cells and the 2×2 one likewise, for reconstructions and stepped cuts, in 466 more. r²SCAN then relaxed the starts that are listed, and every value and structure here is DFT's. No atom was added or removed, and a reconstruction of a longer period would be missed. Proposed forms in which a layer peels off were left out, since in a metastable crystal they begin another phase. So were clean faces on which the search's heat or hard shakes had put an atom on another element's site, or sunk one metal below another, which takes diffusion. The slab's middle, with 4 of its atoms, was held as in the crystal. The rest was relaxed on 98 k-points, and the energy is on 242 k-points, with Methfessel–Paxton smearing of 0.2 eV and, where its faces differ, a dipole correction. A relaxation had that only if the slab has a gap and its two vacuum levels differ by over 1 eV. The closed cell has the same points in the plane, and its cut was opened by lengthening its third vector, with fewer points along that as it opens, which can move the curve's tail by up to 3% of the work. All values are from plane waves to 600 eV and the PAW datasets Cu_GW and Pd_sv_GW. Stresses were corrected for the basis's Pulay stress. Moments, parallel on each face, were tried on any d elements among the atoms that lose bonds. A magnetic state is given if it's over 4 meV lower, so where moments are just setting in, a traction can be too high by a few per cent of the peak. PBEsol, RPBE and r²SCAN+rVV10 repeated the key energies, and the traction at r²SCAN's peak, as single points on its structures, strained to their own lattices, but for r²SCAN+rVV10, which is on r²SCAN's. The other functionals had the starting moments of r²SCAN's magnetic states, and tried no others. Bader's charges are from critic2. Neighbours are listed out to 3.15 Å, or to 1.22 times the nearest one's distance if that is more, and gaps are those on the k-mesh. There is no spin–orbit coupling, zero-point motion or temperature.", "known_errors": "The main method missed its check against published measurements, most of them taken from abstracts or at second hand: Griffith's toughness was off by 64% (1.3 MPa√m) at the median of 12 measured planes of metallic crystals, and too low in 9, as plastic flow adds to the real one, and the order was right in 60% of the pairs whose measurements differ by over 30%. The plane of lowest toughness was one that is seen to cleave most readily in 36 of 47 crystals. In a sample of planes, a finer k-mesh or a thicker slab moved the work by under 1%, but by 3% where a face reconstructs deeply. Single points in a second code, our DFT code, on the same structures gave most works within 2%, and all within about 4%. With dispersion a slab still attracts its images: twice the vacuum raised such functionals' works by up to 0.013 J/m², which is 3% of a layered crystal's. A harder search of the wider cells was then added wherever a wider form competes, except in metallic elements, but such a plane may have a still lower one. The traction is that of the cut of the lowest rigid work, and on the learned potential another cut's peak is over 10% lower in 4% of planes.", "rigid_work_of_separation_J_per_m2": {"r2SCAN": 3.79, "PBEsol": 4.08, "RPBE": 2.78, "r2SCAN+rVV10": 4.44}, "relaxed_work_of_separation_J_per_m2": {"r2SCAN": 3.75, "PBEsol": 4.05, "RPBE": 2.76, "r2SCAN+rVV10": 4.39}, "agreement_on_the_lowest_work": "The methods span 1.63 J/m², or 44% of their mean size.", "peak_traction_GPa": {"r2SCAN": 23.4, "PBEsol": 25.6, "RPBE": 18.4, "r2SCAN+rVV10": 25.3}, "agreement_on_the_traction": "The methods span 7.2 GPa, or 31% of their mean size.", "opening_at_the_peak_r2SCAN_ang": 0.65, "Griffith_toughness_r2SCAN_MPa_sqrt_m": [0.71, 0.79], "stiffness_along_the_normal_r2SCAN_GPa": 199, "cut": {"bonds_broken_in_the_cell": "4 Cu–Pd of 2.58 Å, 1 Pd–Pd of 2.98 Å, 1 Cu–Cu of 2.98 Å", "outermost_atoms": "1 Cu on the upper face and 1 Pd on the lower", "gap_between_its_atomic_planes_ang": 1.49, "bonds_broken_per_nm2": 67.6, "rigid_work_per_broken_bond_r2SCAN_eV": 0.35}, "perfect_crystal_r2SCAN": {"space_group": "Pm-3m (221)", "conventional_cell_to_which_the_indices_refer": {"a_ang": 2.98}, "atoms": [{"element": "Pd", "neighbours_ang": "8 Cu at 2.581, 6 Pd at 2.980", "bader_charge_e": -0.25}, {"element": "Cu", "neighbours_ang": "8 Pd at 2.581, 6 Cu at 2.980", "bader_charge_e": 0.25}]}, "rigid_opening_r2SCAN": {"columns": ["opening_ang", "energy_J_per_m2", "traction_GPa"], "rows": ["0 | 0.0 | 0.0", "0.15 | 0.089 | 11.1", "0.3 | 0.313 | 17.9", "0.45 | 0.607 | 21.7", "0.6 | 0.947 | 23.2", "0.65 | 1.063 | 23.4", "0.8 | 1.41 | 22.6", "1.05 | 1.949 | 20.0", "1.4 | 2.562 | 15.0", "1.9 | 3.145 | 8.79", "2.6 | 3.549 | 3.62", "3.6 | 3.735 | 0.74", "apart | 3.787 | –"]}, "starts_on_the_coarser_mesh_r2SCAN": [{"start": "the rigid cut", "work_J_per_m2": 3.75, "ended": "as the one given"}, {"start": "the rigid cut", "cut": {"bonds_broken_in_the_cell": "4 Cu–Pd of 2.58 Å, 1 Cu–Cu of 2.98 Å, 1 Pd–Pd of 2.98 Å", "outermost_atoms": "1 Pd on the upper face and 1 Cu on the lower", "gap_between_its_atomic_planes_ang": 1.49}, "work_J_per_m2": 3.75}, {"start": "a shake of the best", "work_J_per_m2": 3.75}], "relaxed_slab_r2SCAN": {"work_function_eV": {"upper_face": 4.6, "lower_face": 4.7}, "outermost_atoms_of_the_upper_face": [{"element": "Cu", "depth_ang": 0.0, "moved_outwards_ang": -0.06, "moved_sideways_ang": 0.0, "neighbours_ang": "4 Pd at 2.534, 1 Cu at 2.912, 4 Cu at 2.980", "bader_charge_e": 0.17}, {"element": "Pd", "depth_ang": 1.41, "moved_outwards_ang": 0.02, "moved_sideways_ang": 0.0, "neighbours_ang": "4 Cu at 2.534, 4 Cu at 2.589, 4 Pd at 2.980, 1 Pd at 3.002", "bader_charge_e": -0.29}], "outermost_atoms_of_the_lower_face": [{"element": "Pd", "depth_ang": 0.0, "moved_outwards_ang": -0.05, "moved_sideways_ang": 0.0, "neighbours_ang": "4 Cu at 2.562, 1 Pd at 2.934, 4 Pd at 2.980", "bader_charge_e": -0.17}, {"element": "Cu", "depth_ang": 1.46, "moved_outwards_ang": -0.02, "moved_sideways_ang": 0.0, "neighbours_ang": "4 Pd at 2.562, 4 Pd at 2.573, 5 Cu at 2.978", "bader_charge_e": 0.28}], "structure": {"cell_ang": [[2.98, 0.0, 0.0], [0.0, 2.98, 0.0], [0.0, 0.0, 28.9]], "atoms_ang": ["Pd -1.490 -1.490 6.303", "Cu 0.000 0.000 7.760", "Pd -1.490 -1.490 9.237", "Cu 0.000 0.000 10.730", "Pd -1.490 -1.490 12.210", "Cu 0.000 0.000 13.700", "Pd -1.490 -1.490 15.190", "Cu 0.000 0.000 16.680", "Pd -1.490 -1.490 18.167", "Cu 0.000 0.000 19.665", "Pd -1.490 -1.490 21.169", "Cu 0.000 0.000 22.577"]}}, "run_times": ["r²SCAN relaxation of the crystal, in VASP (2 atoms): 168 s on 16 vCPUs (AMD EPYC).", "a search of cuts and their faces on the learned potential PET-MAD (12 atoms): 144 s on 16 vCPUs (Intel Xeon).", "r²SCAN relaxation of a slab, in VASP, 2 runs (12 atoms): 592 to 596 s each on 16 vCPUs (Intel Xeon).", "r²SCAN trial of moments, in VASP, 2 runs (12 atoms): 616 to 632 s each on 16 vCPUs (AMD EPYC).", "r²SCAN relaxation of a slab, from a shake, in VASP (12 atoms): 960 s on 16 vCPUs (Intel Xeon).", "r²SCAN single point of a slab, in VASP, 4 runs (12 atoms): 377 to 2,068 s each on 16 vCPUs (AMD EPYC).", "r²SCAN single point of the closed cell, in VASP (12 atoms): 553 s on 16 vCPUs (AMD EPYC).", "r²SCAN single point of a partly opened cut, in VASP, 11 runs (12 atoms): 284 to 708 s each on 16 vCPUs (AMD EPYC, Intel Xeon).", "PBEsol relaxation of the crystal, in VASP (2 atoms): 34 s on 16 vCPUs (AMD EPYC).", "PBEsol single point of the closed cell, in VASP (12 atoms): 223 s on 16 vCPUs (AMD EPYC).", "PBEsol single point of a slab, in VASP, 2 runs (12 atoms): 515 to 596 s each on 16 vCPUs (AMD EPYC, Intel Xeon).", "PBEsol single point of a partly opened cut, in VASP (12 atoms): 306 s on 16 vCPUs (Intel Xeon).", "RPBE relaxation of the crystal, in VASP (2 atoms): 44 s on 16 vCPUs (AMD EPYC).", "RPBE single point of the closed cell, in VASP (12 atoms): 227 s on 16 vCPUs (AMD EPYC).", "RPBE single point of a slab, in VASP, 2 runs (12 atoms): 602 to 885 s each on 16 vCPUs (AMD EPYC, Intel Xeon).", "RPBE single point of a partly opened cut, in VASP (12 atoms): 357 s on 16 vCPUs (AMD EPYC).", "r²SCAN+rVV10 single point of the closed cell, in VASP (12 atoms): 347 s on 16 vCPUs (AMD EPYC).", "r²SCAN+rVV10 single point of a slab, in VASP, 2 runs (12 atoms): 636 to 653 s each on 16 vCPUs (AMD EPYC).", "r²SCAN+rVV10 single point of a partly opened cut, in VASP (12 atoms): 424 s on 16 vCPUs (AMD EPYC).", "a search of faces in a wider cell on the learned potential PET-MAD, 3 runs (24 to 48 atoms): 260 to 1,095 s each on 16 vCPUs (AMD EPYC).", "r²SCAN phonons and stiffness of the unstrained crystal, in VASP (32 atoms): 3,199 s on 32 vCPUs (AMD EPYC)."]}